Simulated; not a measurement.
{"formula": "Ba2Ag3AuSb4", "space_group": "P-4m2", "property": "Mössbauer parameters", "of": {"nucleus": "197Au"}, "method": {"name": "r²SCAN+rVV10", "program": "dft", "known_error": "Those of linear gold(I) were 11 to 38% too small, and those of square-planar gold(III) up to 1.9 mm/s off, most of all where the measured one is near zero."}, "notes": ["Spin–orbit coupling is left out, which can move the gradients at and beside Au and Sb. In our tests it moved some heavy elements' by next to nothing, and Bi's in Bi₂Se₃ by over half."], "values": {"sites": {"Au": {"isomer_shift_mm_per_s": null, "quadrupole_splitting_mm_per_s": -0.27, "Vzz_1e21_V_per_m2": -2.58, "asymmetry": 0, "Vzz_axis": "along c"}}}, "structure": {"cell": {"a": 4.845, "c": 11.359}, "sites": [["Ba", "2g", 0, 0.5, 0.2411], ["Ag", "1a", 0, 0, 0], ["Ag", "2g", 0, 0.5, 0.6318], ["Au", "1b", 0.5, 0.5, 0], ["Sb", "1c", 0.5, 0.5, 0.5], ["Sb", "1d", 0, 0, 0.5], ["Sb", "2g", 0, 0.5, 0.8713]], "relaxed_in": "r²SCAN+rVV10", "starting_structure": "a calculated one from the Alexandria database"}, "ground_state": {"method": "r²SCAN+rVV10", "program": "dft", "energy_above_hull_meV_per_atom": 24, "magnetic_order": "none"}, "notes_on_the_results": {"notes": ["The parameters are for atoms at rest. Velocities are for the γ ray of 77.3 keV. The splitting has the sign of eQVzz, for the ground level's tabulated quadrupole moment Q of +547 mb (Stone, IAEA, INDC(NDS)-0833, 2021).", "At Au the isomer shift comes out as +0.98 mm/s.", "By Löwdin's projections in the DFT code, Au's d orbitals hold 9.71 electrons, and dxy + dx²−y² − (dxz + dyz)/2 − dz² is +0.02, with z along the axis of Vzz. These counts move charge from anions to cations, so they compare only between sites with like neighbours, and to about 0.03 electron. A positive imbalance makes Vzz more positive, but uneven p orbitals, which aren't counted, often outweigh it.", "The isomer shift is against a source in Pt, from the density at the nucleus by a straight line that is fitted to the measured shifts of 12 sites. It misses those by nearly a fifth of their range, so the shift isn't given as a value."]}, "run_times": {"this_property": ["r²SCAN+rVV10 single point with electric field gradients (10 atoms, 1,440 k-points): 5.4 min on 4 vCPUs (Intel Xeon).", "r²SCAN+rVV10 single point with electric field gradients on a coarser k-mesh as a check (10 atoms, 726 k-points): 60 s on 4 vCPUs (Intel Xeon).", "r²SCAN+rVV10 single point (10 atoms, 300 k-points): 67 s on 4 vCPUs (AMD EPYC).", "Together these used 30 vCPU-minutes."]}}